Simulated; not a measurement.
{"formula": "Sr5Au2O8", "space_group": "I4/mmm", "property": "dielectric response", "method": {"name": "r²SCAN perturbation theory, at 0 K", "program": "dft", "known_error": "In our tests against measurements, in r²SCAN, electronic permittivities under 5, in transition metals' compounds, were typically 10% off (4 crystals), and static ones under 20 were 4% off (85, mostly measured at room temperature)."}, "notes": ["The indices and the reflectance, at normal incidence, hold well below the gap and above the vibrations, and the polarisability is by Clausius and Mossotti's relation. A single permittivity is a mean over directions, and the single index and the reflectance follow from the mean electronic permittivity. The principal indices are listed lowest first, and the birefringence is their spread.", "Tensors have x along a and y in the plane of a and b, and a Born tensor is that of the atom at its site's listed position, with a row for each direction of the field. An element's sites are numbered in the structure's order.", "The listed frequencies are harmonic, at Γ and transverse, with each degenerate set given once. Stability away from Γ wasn't calculated.", "The values leave out spin–orbit coupling.", "The remaining notes are on the crystal's structure and ground state.", "In our tests on compounds of Rh, Ir, Pd, Pt or Au with oxygen or a halogen, the gap in r²SCAN was typically 30 to 50% narrower than HSE06's, which may itself be too wide."], "caution": "Some of these results are doubtful; see the notes after them.", "values": {"static_permittivity": 13.2, "electronic_permittivity": 4.27, "ionic_permittivity": 8.92, "refractive_index": 2.07, "principal_refractive_indices": [1.963, 2.115, 2.115], "birefringence": 0.152, "reflectance_below_the_gap": 0.121, "electronic_polarisability_Å3_per_formula_unit": 28.1, "static_permittivity_tensor": [[13.6, 0, 0], [0, 13.6, 0], [0, 0, 12.3]], "electronic_permittivity_tensor": [[4.47, 0, 0], [0, 4.47, 0], [0, 0, 3.85]], "born_charges_e": [{"site": "Sr1", "mean": 3.1, "tensor": [[3.42, 0, 0], [0, 3.42, 0], [0, 0, 2.47]]}, {"site": "Sr2", "mean": 2.52, "tensor": [[2.42, -0.97, 0], [-0.97, 2.42, 0], [0, 0, 2.72]]}, {"site": "Au", "mean": 1.35, "tensor": [[2.09, 0, 0], [0, 2.09, 0], [0, 0, -0.14]]}, {"site": "O", "mean": -1.98, "tensor": [[-1.64, 0, 0], [0, -2.67, -0.16], [0, -0.1, -1.63]]}], "infrared_active_frequencies_cm-1": [98, 99, 118, 155, 183, 287, 340, 353, 532, 550], "permittivity_that_each_adds": [0.59, 1.61, 0.9, 1.43, 1.37, 1.32, 0.82, 0.05, 0.83, 0.0], "other_optical_frequencies_cm-1": [78, 81, 94, 106, 117, 152, 153, 175, 231, 234, 257, 286, 329, 334, 355, 364, 444, 517, 523, 547, 596], "highest_polar_longitudinal_frequency_cm-1": 619}, "structure": {"cell": {"a": 8.315, "c": 6.526}, "sites": [["Sr", "2a", 0, 0, 0], ["Sr", "8h", 0.2774, 0.2774, 0], ["Au", "4d", 0, 0.5, 0.25], ["O", "16n", 0, 0.2565, 0.2385]], "relaxed_in": "r²SCAN", "starting_structure": "a calculated one from the Materials Project"}, "ground_state": {"method": "r²SCAN", "program": "dft", "energy_above_hull_meV_per_atom": 0, "magnetic_order": "none"}, "notes_on_the_results": {"notes": ["The k-mesh may be coarse for the vibrations. It wasn't refined further, since a small error in their forces would change the static permittivity by under 4%.", "Of the 8.92 that the ions add to the mean permittivity, 1.61 comes from the vibration at 99 cm⁻¹ (kinetic energy 83% Sr and 15% Au), 1.43 from that at 155 cm⁻¹ (74% Sr and 23% Au) and 1.37 from that at 183 cm⁻¹ (93% Sr). The lowest vibration that adds 0.1 or more is at 98 cm⁻¹ (90% Sr), and adds 0.59. The polar vibrations' mean frequency, weighted by what each adds and taken over inverse squares, is 146 cm⁻¹.", "The lowest optical vibration's kinetic energy is 87% Sr and 13% O, and the highest one's 100% O.", "The structure's symmetry forbids piezoelectricity."]}, "run_times": {"this_property": ["r²SCAN DFPT Γ-point phonons, permittivity and Born charges with their ground state (15 atoms, 4×4×4 k-mesh, further k-points of its own for the field's response): 40 s on 16 vCPUs (AMD EPYC)."]}}